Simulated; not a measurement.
{"formula": "Co3InN", "space_group": "Pm-3m", "property": "Raman spectrum", "method": {"name": "harmonic modes at Γ, from force constants by displacements in r²SCAN", "program": "The DFT code, with our own scripts for the modes and their symmetries", "known_error": "In our tests on 8 metals, half of 23 measured Raman lines were met within 2.1%, but three were 13 to 15% off."}, "notes": ["Scattering by magnons is left out.", "The k-points can move a metal's low modes far: in our tests a denser mesh raised one by half in one metal, and made a large imaginary one real in another.", "The remaining notes are on the crystal's structure and ground state.", "r²SCAN can give a metal moments that are too large, or that the real one lacks, and can choose the wrong order.", "r²SCAN puts the magnetic metals Cr, Fe and Co too low in energy beside many of their compounds, so this crystal's energy above the hull may be too high."], "values": {"lines_allowed_by_symmetry": 0, "strongest_line_cm-1": null, "strongest_line_percent_of_area": null, "strongest_line_efficiency_1e-9_per_cm_per_sr": 0, "total_efficiency_1e-9_per_cm_per_sr": 0, "lines": [], "optical_modes_by_where_symmetry_allows_them": {"infrared": "3T1u", "neither Raman nor infrared": "T2u"}}, "structure": {"cell": {"a": 3.821}, "sites": [["Co", "3c", 0, 0.5, 0.5], ["In", "1a", 0, 0, 0], ["N", "1b", 0.5, 0.5, 0.5]], "relaxed_in": "r²SCAN", "starting_structure": "a calculated one from the Materials Project"}, "ground_state": {"method": "r²SCAN", "program": "dft", "energy_above_hull_meV_per_atom": 41, "magnetic_order": "ferromagnetic"}, "notes_on_the_results": {"notes": ["There is no first-order Raman line. Weaker scattering by pairs of phonons isn't calculated.", "A separate calculation of its harmonic spectrum, by frozen waves, found no imaginary mode at its own wavevectors."]}, "run_times": {"this_property": ["r²SCAN finite-difference Γ-point phonons with their ground state (5 atoms, 1,458 k-points, spin-polarised): 73 s on 16 vCPUs (AMD EPYC)."]}}